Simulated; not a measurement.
{"formula": "Ag2MnGeS4", "space_group": "I-42m", "property": "orbital make-up of the electronic states", "method": {"name": "r²SCAN, with Löwdin's projections of the states", "program": "our DFT code", "known_error": "In our tests on 61 crystals, our DFT code and VASP agreed within 0.05 eV on a centre and 1 point on a share nine times in ten, but another choice of orbitals often changes a share by 10 to 60% of itself, and typically moves a centre by 0.1 eV, or by 0.3 for an early metal's d and 0.7 for a metal's p."}, "notes": ["Our DFT code projects the states on free atoms' orbitals, made orthogonal by Löwdin's method, and our own script averages over energy, so counts and shares are approximate.", "A shell's centre is the mean energy of the middle 80% of its filled states, over all its element's atoms, and its marks are the means around their 10% and 90% points. Its count includes its share of the bonds, so a formally empty shell has one too.", "Energies are from the valence-band top, and states are counted down to −12 eV, or −17 for Ge 4s, Ge 4p and S 3p. A shell may have gaps between its marks, so its centre is a mean and needn't be a level. Weight in a distant band can pull a mark far out, and the centre too.", "The shares of the highest filled and the lowest empty state are means over any states that are degenerate with them. Those within 0.3 eV can differ, since a flatter band nearby can outweigh that state.", "The rest of the states lies in shells that aren't named, such as most elements' outer s, or in no orbital, as between the atoms. At the lowest empty state it is so large that the named shells are a poor description. Most metals' empty p shells aren't projected on, so their neighbours' counts and shares take in part of that weight.", "The remaining notes are on the crystal's structure and ground state.", "r²SCAN can choose the wrong magnetic order, or give one to a crystal that really has none."], "caution": "The crystal's structure or ground state is in some doubt; see the notes after the results.", "structure": {"cell": {"a": 5.475, "c": 11.79}, "sites": [["Ag", "4d", 0, 0.5, 0.25], ["Mn", "2a", 0, 0, 0], ["Ge", "2b", 0, 0, 0.5], ["S", "8i", 0.2346, 0.2346, 0.3892]], "relaxed_in": "r²SCAN", "starting_structure": "a calculated one from the Alexandria database"}, "values": {"filled_shells": {"Ag 4d": {"electrons_per_atom": 9.8, "centre_eV": -3.14, "lower_mark_eV": -4.5, "upper_mark_eV": -1.3}, "Mn 3d": {"electrons_per_atom": 5.3, "centre_eV": -2.8, "lower_mark_eV": -4.4, "upper_mark_eV": -1.0}, "Ge 4s": {"electrons_per_atom": 1.2, "centre_eV": -10.57, "lower_mark_eV": -14.5, "upper_mark_eV": -6.8}, "Ge 4p": {"electrons_per_atom": 2.1, "centre_eV": null, "lower_mark_eV": null, "upper_mark_eV": -2.4}, "S 3p": {"electrons_per_atom": 4.8, "centre_eV": -3.22, "lower_mark_eV": -5.6, "upper_mark_eV": -0.6}}, "shares_within_0.3_eV_of_the_valence_band_top_percent": {"S 3p": 64, "Ag 4d": 23, "Mn 3d": 9, "Ge 4p": 1, "the rest": 3}, "shares_within_0.3_eV_of_the_conduction_band_bottom_percent": {"S 3p": 22, "Mn 3d": 19, "Ge 4s": 18, "Ag 4d": 2, "the rest": 39}, "shares_of_the_highest_filled_state_percent": {"S 3p": 64, "Ag 4d": 20, "Mn 3d": 13, "the rest": 2}, "shares_of_the_lowest_empty_state_percent": {"Ge 4s": 18, "S 3p": 17, "Mn 3d": 12, "Ag 4d": 1, "the rest": 52}}, "ground_state": {"method": "r²SCAN", "program": "our DFT code", "energy_above_hull_meV_per_atom": 22, "magnetic_order": "antiferromagnetic"}, "notes_on_the_results": {"notes": ["Part of Ge 4p lies far down, among the s bands, which pull its lower mark down to −13.2 eV, and can pull its centre too, which comes out at −6.89 eV, so neither is given as a value.", "The remaining notes are on the crystal's structure and ground state.", "The crystal lies 22 meV per atom above another structure of this formula, one built by analogy with a form of Li₂MnGeS₄, in space group Pna2_1.", "Without a U, the gap in r²SCAN of a compound with moments on an open d shell can be several times too narrow."]}, "run_times": {"this_property": ["Our DFT code, r²SCAN single point with density of states (16 atoms, 5×5×5 k-mesh, 11×11×11 k-mesh for the density of states, spin-polarised): 2.9 min on 16 vCPUs (AMD EPYC)."]}}